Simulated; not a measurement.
{"formula": "SiS2", "space_group": "Ibam", "property": "relaxed structure and ground state", "method": {"name": "r²SCAN+rVV10", "program": "dft", "in_general": "The crystal is relaxed with density functional theory in a plane-wave PAW code, using r²SCAN+rVV10, with spin. That is r²SCAN, a meta-GGA functional, with the nonlocal rVV10 term for dispersion forces. DFT starts from a learned potential's guess (PET-MAD or PET-OMat) where that lies near the starting structure, and from the starting structure too where the guess goes far. A few collinear magnetic orders are tried wherever a moment survives, and the relaxation keeps the starting symmetry unless such an order lowers it. All this is at 0 K, for perfectly ordered crystals, without zero-point energy, spin–orbit coupling or a Hubbard U."}, "values": {"volume_Å3_per_atom": 24.33, "density_g_per_cm3": 2.1, "formation_energy_eV_per_atom": -0.747, "cohesive_energy_eV_per_atom": 4.4, "band_gap_eV": 3.09, "least_direct_gap_eV": 3.43, "magnetic_order": "none"}, "structure": {"cell": {"a": 5.537, "b": 9.543, "c": 5.524}, "sites": [["Si", "4a", 0, 0, 0.25], ["S", "8j", 0.211, 0.1184, 0]], "relaxed_in": "r²SCAN+rVV10", "starting_structure": "a measured one from the Crystallography Open Database", "before_relaxation": {"space_group": "Ibam", "cell": {"a": 5.6, "b": 9.55, "c": 5.53}, "sites": [["Si", "4a", 0, 0, 0.25], ["S", "8j", 0.208, 0.119, 0]]}}, "measured": ["Measured at an unlisted temperature: a = 5.600 Å, b = 9.550 Å and c = 5.530 Å (Zintl and Loosen, Zeitschrift für Physikalische Chemie, 1935; COD 1010272). Cells that old were often given in kX units, and so may be 0.2% too short. The relaxed volume is 1.3% smaller. In the measured cell, the relaxed fractional coordinates put every atom within 0.02 Å of its measured place."], "notes_on_the_results": {"notes": ["Relaxed SiS₂: space group Ibam, 6 atoms in the primitive cell, 24.33 Å³ per atom, 2.10 g/cm³", "Neighbours: Si has 4 S at 2.13 Å [SiS₄ tetrahedron, angles 99 to 116°]. S has 2 Si at 2.13 Å (81° apart). The shortest Si–Si distance is 2.76 Å.", "The strongest bonds, judged by their lengths, form chains, and the shortest contact between those is S–S at 3.74 Å.", "Formation energy: −0.747 eV per atom, from Si (space group Fd-3m) and orthorhombic S₈ (space group Fddd).", "Cohesive energy: 4.40 eV per atom, from free atoms. The elements' own are Si 4.82, S 3.08. The calculated values leave out spin–orbit coupling, which lowers the cohesive energy of this crystal by 0.02 eV per atom, to 4.38. That estimate has only the changes in the elements' own cohesive energies.", "Magnetism: no moments survive from a start with parallel spins.", "Band gap (r²SCAN+rVV10): 3.09 eV, indirect, from a point near k = (0.55, 0, 0) to a point near k = (0, 1, 0.17). The least direct gap is 3.43 eV, at the zone-boundary point k = (0, 1, 0). Here k is in the reciprocal axes of the conventional cell."]}, "run_times": {"this_calculation": ["r²SCAN+rVV10 single point (6 atoms, 72 k-points, spin-polarised): 4 s on 4 vCPUs (AMD EPYC 9R45).", "r²SCAN+rVV10 relaxation, 2 runs (6 atoms): 5 s (245 k-points, 2 steps) and 7 s (72 k-points, 9 steps) on 4 vCPUs (AMD EPYC 9R45).", "r²SCAN+rVV10 single point with band energies, 2 runs (6 atoms, 72 k-points): 5 s (bands at 18 k-points) and 6 s (bands at 97 k-points) on 4 vCPUs (AMD EPYC).", "Together these used 1.8 vCPU-minutes."]}}